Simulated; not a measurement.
{"formula": "C10H16MnO9S", "space_group": "P2_1", "property": "band gap", "method": {"name": "HSE06, without phonons or spin–orbit coupling", "program": "dft"}, "notes": ["Excitations within a partly filled d shell can absorb light far below this gap.", "Coordinates of k are in the reciprocal axes of the conventional cell.", "The remaining notes are on the crystal's structure and ground state.", "r²SCAN+rVV10 can choose the wrong magnetic order, or give one to a crystal that really has none."], "caution": "The crystal's structure or ground state is in some doubt; see the notes after the results.", "structure": {"cell": {"a": 5.008, "b": 11.23, "c": 11.917, "beta": 95.19}, "sites": [["Mn", "2a", 0.0706, 0.0018, 0.4079], ["H", "2a", 0.0543, 0.3087, 0.8605], ["H", "2a", 0.0779, 0.445, 0.3844], ["H", "2a", 0.1469, 0.5835, 0.404], ["H", "2a", 0.1424, 0.4371, 0.1106], ["H", "2a", 0.2447, 0.8568, 0.9982], ["H", "2a", 0.2518, 0.2152, 0.4132], ["H", "2a", 0.295, 0.8787, 0.8137], ["H", "2a", 0.3683, 0.0382, 0.2277], ["H", "2a", 0.3635, 0.8206, 0.4719], ["H", "2a", 0.4174, 0.2195, 0.7979], ["H", "2a", 0.4117, 0.1258, 0.6779], ["H", "2a", 0.4297, 0.4868, 0.959], ["H", "2a", 0.4833, 0.9243, 0.2897], ["H", "2a", 0.5154, 0.8411, 0.7134], ["H", "2a", 0.5134, 0.1389, 0.4193], ["H", "2a", 0.4583, 0.4296, 0.4783], ["C", "2a", 0.0212, 0.6183, 0.1344], ["C", "2a", 0.0493, 0.7366, 0.1018], ["C", "2a", 0.1067, 0.2588, 0.6648], ["C", "2a", 0.1561, 0.7406, 0.6985], ["C", "2a", 0.1624, 0.5288, 0.0838], ["C", "2a", 0.221, 0.7642, 0.0205], ["C", "2a", 0.2866, 0.1718, 0.7346], ["C", "2a", 0.326, 0.5571, 0.9999], ["C", "2a", 0.3583, 0.6755, 0.9677], ["C", "2a", 0.3776, 0.8039, 0.7702], ["O", "2a", 0.0545, 0.2986, 0.3274], ["O", "2a", 0.1185, 0.7244, 0.3762], ["O", "2a", 0.1373, 0.082, 0.7851], ["O", "2a", 0.1536, 0.5032, 0.44], ["O", "2a", 0.2003, 0.3627, 0.6528], ["O", "2a", 0.1968, 0.635, 0.6658], ["O", "2a", 0.3149, 0.9656, 0.2656], ["O", "2a", 0.3496, 0.1504, 0.4568], ["O", "2a", 0.3601, 0.8959, 0.5123], ["S", "2a", 0.4149, 0.2122, 0.1328]], "relaxed_in": "r²SCAN+rVV10", "starting_structure": "a measured one from the Crystallography Open Database"}, "values": {"band_gap_eV": 4.41, "gap_type": "direct", "valence_top_at": "zone-boundary point k = (0.5, 0, 0)", "conduction_bottom_at": "zone-boundary point k = (0.5, 0, 0)", "least_direct_gap_eV": 4.41}, "ground_state": {"method": "r²SCAN+rVV10", "program": "dft", "energy_above_hull_meV_per_atom": 142, "band_gap_eV": 2.9, "magnetic_order": "antiferromagnetic", "kind_of_order_is_decided_in_this_method": false}, "notes_on_the_results": {"notes": ["The valence bands are as high at the zone-boundary point k = (0.5, 0, −0.5), to within 0.01 eV.", "The remaining notes are on the crystal's structure and ground state.", "Its volume ends 6% smaller than in the measured structure from which it began. The calculation leaves out thermal and zero-point expansion.", "The magnetic order is undecided, since the lowest states are too close to rank with confidence.", "The gap depends on the order: in r²SCAN+rVV10 and on the same k-points, another state, with a net moment of 5.0 μB per formula unit, has a gap that is 0.06 eV narrower."], "on_the_method": {"known_error": "We have no test on such salts of divalent manganese, and in our tests on ten ionic halides without moments, to which it gave 4 to 6 eV, HSE06 was 1.1 to 2.6 eV narrower than the measured band gap."}}, "run_times": {"this_property": ["HSE06 single point with band energies (74 atoms, 12 k-points, bands at 6 k-points, spin-polarised): 91 s on 32 vCPUs (AMD EPYC)."]}}